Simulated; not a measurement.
{"formula": "LiRh", "space_group": "P-6m2", "property": "surface energy and work function", "of": {"face": "(1 0 -1 0)", "terminations": ["Rh, with Li at 0.76 Å beneath it as cut", "Li, with Rh at 0.76 Å beneath it as cut"]}, "method": {"name": "r²SCAN on a slab", "program": "our DFT code", "known_error": "In our r²SCAN tests on four faces of Fe and Ni, work functions were 0.25 to 1.0 eV too low, and Fe's mean surface energy matched measurement; other magnets' are untested."}, "notes": ["The slab was started in the crystal's magnetic order, and no other was tried at the face.", "The surface stress is rough: in our test on one face of a metal, it went from 0.8 to 1.9 N/m with the mesh and the thickness.", "The moments are sizes, for each element's outermost atoms, however deep those lie. Each is within a sphere whose radius is about 0.4 of its atom's shortest bond, so a change in that bond at the face changes the value by that alone.", "The cut breaks 17.5 Li–Li (2.65 Å), 17.5 Li–Rh (2.65 Å) and 17.5 Rh–Rh (2.65 Å) bonds per nm², for the two new faces together.", "The slab's two sides differ, so its energy and stress are their means, and any pair of numbers is in the order of the terminations.", "The slab is bare and stoichiometric. A learned potential (PET-OMat) chose its cut and starting positions, from which r²SCAN relaxed it, with its middle held. A reconstruction may have been missed, and no other thickness was tried."], "caution": "The crystal's structure or ground state is in some doubt; see the notes after the results.", "values": {"mean_surface_energy_J_per_m2": 1.59, "work_function_eV": [4.39, 3.5], "mean_tensile_surface_stress_averaged_over_directions_N_per_m": 0.5, "outer_atoms_move_out_from_slab_middle_A": [{"Rh": -0.16}, {"Li": 0.19}], "moment_within_spheres_of_topmost_atoms_μB": [{"Rh": 0.54}, {"Rh": 0.4}], "their_moment_within_spheres_in_the_crystal_μB": [{"Rh": 0.36}, {"Rh": 0.36}]}, "structure": {"cell": {"a": 2.646, "c": 4.328}, "sites": [["Li", "1a", 0, 0, 0], ["Rh", "1d", "1/3", "2/3", 0.5]], "relaxed_in": "r²SCAN", "starting_structure": "a calculated one from the Materials Project", "slab": {"atoms": 20, "thickness_A": 11.5, "surface_cell": {"a": 2.65, "b": 8.66, "gamma": 90.0}}}, "ground_state": {"method": "r²SCAN", "program": "our DFT code", "energy_above_hull_meV_per_atom": 0, "magnetic_order": "antiferromagnetic", "kind_of_order_is_decided_in_this_method": false}, "repeats": [{"of": "a slab", "report": ["VASP repeated this slab, with its atoms where our DFT code left them. Its figures, with our DFT code's in brackets, are: surface energy 1.59 J/m² (1.59 J/m²); surface stress 0.5 N/m (0.5 N/m); work function 4.39 and 3.51 eV (4.39 and 3.50 eV).", "Its runs were for 2 slabs together."]}], "notes_on_the_results": {"notes": ["The remaining notes are on the crystal's structure and ground state.", "The magnetic order is undecided, since the lowest states are too close to rank with confidence. DFT often gives a metal weak moments that the real one lacks, so this one's may not be real.", "The ground state leaves out spin–orbit coupling, which is strong on Rh, and can change or remove the moments, and with them the order and any gap."]}, "run_times": {"this_property": ["The learned potential PET-OMat, first guess at the structure, which DFT may not use (4 atoms): 8 s on 4 vCPUs (Intel Xeon).", "The learned potential PET-OMat, screening and relaxations of candidate slabs, 3 runs (at most 96 atoms): from 43 s (1 face) to 2.9 min (12 faces) on 16 vCPUs, summing to 4.5 min.", "Our DFT code, r²SCAN relaxation in a fixed cell, 3 runs (spin-polarised, cell with vacuum, 4 steps): from 28 s (20 atoms, 70 k-points) to 44 s (24 atoms, 56 k-points) on 16 vCPUs (AMD EPYC), summing to 1.7 min.", "Our DFT code, r²SCAN single point, 4 runs (spin-polarised): from 18 s (8 atoms, 2,016 k-points) to 48 s (16 atoms, 252 k-points, cell with vacuum) on 16 vCPUs (AMD EPYC), summing to 2.6 min.", "Our DFT code, r²SCAN single point, 2 runs (4 atoms, spin-polarised): 51 s (4,263 k-points) and 1.8 min (4,032 k-points) on 4 vCPUs (AMD EPYC).", "Together these used 2.5 vCPU-hours.", "These runs were for 3 cuts of its faces together."]}}